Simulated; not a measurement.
{"formula": "RbMgSn", "space_group": "C2/m", "property": "Mössbauer parameters", "of": {"nucleus": "119Sn"}, "method": {"name": "r²SCAN", "program": "dft", "known_error": "In our tests its isomer shifts missed 27 measured ones by 0.12 mm/s on average, and its splittings were typically a quarter off, and too large for tin(II)."}, "notes": ["The parameters are for atoms at rest. Velocities are for the γ ray of 23.87 keV. The splitting has the sign of eQVzz, for the excited level's tabulated quadrupole moment Q of −132 mb (Stone, IAEA, INDC(NDS)-0833, 2021).", "The isomer shift is against CaSnO₃ or SnO₂, from the density at the nucleus by a straight line that is fitted to the measured shifts of 27 sites. How well it ranks similar crystals hasn't been tested.", "Spin–orbit coupling is left out, which can move the gradients at and beside Sn. In our tests it moved some heavy elements' by next to nothing, and Bi's in Bi₂Se₃ by over half."], "caution": "The crystal's structure or ground state is in some doubt; see the notes after the results.", "values": {"sites": {"Sn": {"isomer_shift_mm_per_s": 2.05, "quadrupole_splitting_mm_per_s": -2.09, "Vzz_1e21_V_per_m2": 25.2, "asymmetry": 0.06, "Vzz_axis": "at 55° to its shortest bond (to Mg)"}}}, "structure": {"cell": {"a": 6.656, "b": 7.933, "c": 8.217, "beta": 95.94}, "sites": [["Rb", "4i", 0.2378, 0, 0.3631], ["Mg", "4g", 0, 0.2008, 0], ["Sn", "4i", 0.3156, 0, 0.8485]], "relaxed_in": "r²SCAN", "starting_structure": "a calculated one from the Alexandria database"}, "ground_state": {"method": "r²SCAN", "program": "dft", "energy_above_hull_meV_per_atom": 29, "magnetic_order": "none"}, "notes_on_the_results": {"notes": ["By Löwdin's projections, Sn's valence shell holds 1.72 s and 3.94 p electrons, of which the p orbital along the axis of Vzz holds 0.96 electrons, and the two across it 1.49 each on average. These counts move charge from anions to cations, so they compare only between sites with like neighbours, and to about 0.03 electron. In our tests such counts followed large changes of a gradient, but not always those of about 10%. In a few test crystals an s electron was worth about +3.6 mm/s of shift, and a p electron −0.4.", "The remaining notes are on the crystal's structure and ground state.", "In r²SCAN, a gap as narrow as this crystal's is often half the real one, or less."]}, "run_times": {"this_property": ["r²SCAN single point with electric field gradients (6 atoms, 196 k-points): 10 s on 4 vCPUs (Intel Xeon).", "r²SCAN single point (6 atoms, 196 k-points): 17 s on 4 vCPUs (Intel Xeon).", "Together these used 1.8 vCPU-minutes."]}}